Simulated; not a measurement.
{"formula": "La6ZnGa3", "space_group": "P2_1/m", "property": "relaxed structure and formation energy", "method": {"name": "r²SCAN", "program": "dft", "known_error": "On alloys and other crystals with few anions or none in our tests, it missed measured formation enthalpies by 0.05 eV per atom and volumes by 1.5% on average. Its competing phases and elements may have used any of our builds. Put on one zero, their energies agreed within 0.13 meV per atom in nine of ten, but about one magnetic run in fifty ended in another state."}, "notes": ["The hull is built from a list of measured and predicted phases of these elements, in the same method. Most of those were relaxed by a learned potential and then loosely by DFT, which in a few left the potential's cell as it was.", "The states at the Fermi level are averaged over about 0.1 eV.", "A label such as La1 counts that element's sites, in the structure's order.", "The formation energy is relative to double hcp La, hcp Zn and α-Ga.", "Our list of phases has no other structure of this formula, so none was compared."], "structure": {"cell": {"a": 9.547, "b": 5.249, "c": 11.786, "beta": 106.32}, "sites": [["La", "2e", 0.021, 0.25, 0.4059], ["La", "2e", 0.2475, 0.25, 0.9953], ["La", "2e", 0.3836, 0.25, 0.3547], ["La", "2e", 0.3947, 0.25, 0.6178], ["La", "2e", 0.6549, 0.25, 0.1718], ["La", "2e", 0.8514, 0.25, 0.8238], ["Zn", "2e", 0.5494, 0.25, 0.8855], ["Ga", "2e", 0.1316, 0.25, 0.7189], ["Ga", "2e", 0.7279, 0.25, 0.5328], ["Ga", "2e", 0.9656, 0.25, 0.1155]], "relaxed_in": "r²SCAN", "before_relaxation": {"source": "a calculated one from the Alexandria database", "space_group": "P2_1/m", "cell": {"a": 9.487, "b": 5.283, "c": 11.809, "beta": 106.81}, "sites": [["La", "2e", 0.0259, 0.25, 0.4074], ["La", "2e", 0.2456, 0.25, 0.9972], ["La", "2e", 0.3803, 0.25, 0.3555], ["La", "2e", 0.3984, 0.25, 0.6209], ["La", "2e", 0.6594, 0.25, 0.1818], ["La", "2e", 0.8501, 0.25, 0.8232], ["Zn", "2e", 0.5452, 0.25, 0.8947], ["Ga", "2e", 0.13, 0.25, 0.7178], ["Ga", "2e", 0.7293, 0.25, 0.5304], ["Ga", "2e", 0.9641, 0.25, 0.1168]]}}, "values": {"formation_energy_eV_per_atom": -0.452, "energy_above_hull_meV_per_atom": 59, "cohesive_energy_eV_per_atom": 3.81, "band_gap_eV": 0.0, "states_at_fermi_level_per_eV_per_atom": 0.76, "unenhanced_sommerfeld_coefficient_mJ_per_K2_per_mol_of_atoms": 1.8, "density_g_per_cm3": 6.49, "volume_Å3_per_atom": 28.34, "magnetic_order": "none", "dimensions_of_bonding": 3, "is_polar": false, "nearest_neighbours_Å": {"La–Ga": 3.07, "La–La": 3.07, "La–Zn": 3.08}, "neighbours": {"La1": "7 Ga at 3.16 to 3.54 Å and 5 La at 3.53 to 3.80 Å", "La2": "4 Ga (1 at 3.13, 2 at 3.35 and 1 at 3.38 Å), 3 Zn (2 at 3.33 and 1 at 3.48 Å) and 7 La at 3.56 to 4.07 Å", "La3": "8 La at 3.07 to 4.07 Å, 3 Ga (2 at 3.25 and 1 at 3.37 Å) and 2 Zn at 4.04 Å", "La4": "4 Ga (1 at 3.07, 2 at 3.20 and 1 at 3.59 Å), 6 La (3 at 3.07 to 3.33 and 3 at 3.73 to 3.74 Å) and 1 Zn at 3.08 Å", "La5": "4 Ga (1 at 3.22, 2 at 3.35 and 1 at 4.11 Å), 3 Zn (2 at 3.23 and 1 at 3.24 Å) and 7 La at 3.56 to 3.86 Å", "La6": "5 Ga (2 at 3.12, 1 at 3.25 and 2 at 3.30 Å), 1 Zn at 3.17 Å and 5 La (2 at 3.67, 2 at 3.70 and 1 at 3.75 Å)", "Zn": "8 La at 3.08 to 3.48 Å", "Ga1": "8 La at 3.07 to 3.54 Å and 2 Ga at 3.55 Å", "Ga2": "11 La (10 at 3.20 to 3.59 and 1 at 4.11 Å) and 1 Ga at 3.86 Å", "Ga3": "8 La at 3.12 to 3.38 Å"}, "shortest_distances_of_other_pairs_Å": {"Zn–Ga": 3.92}, "lowest_mixture_of_other_formulas": [{"formula": "La5Ga3", "space_group": "P4/ncc", "share_of_atoms": 0.8, "formation_energy_eV_per_atom": -0.557, "structure_is_from": "the Materials Project"}, {"formula": "LaZn", "space_group": "Pm-3m", "share_of_atoms": 0.2, "formation_energy_eV_per_atom": -0.329, "structure_is_from": "the Materials Project"}], "energy_above_that_mixture_meV_per_atom": 59}, "notes_on_the_results": {"notes": ["DFT reaches this structure both by itself and after a learned potential has taken the relaxation's first steps. No distortion of lower symmetry was looked for, except any that an order of spins or orbitals brings, so the crystal may be unstable against one.", "No lower state came from starting with parallel or opposed spins."]}, "run_times": {"relaxation_and_ground_state": ["The learned potential PET-MAD, first guess at the structure, which DFT may not use (20 atoms): 16 s on 4 vCPUs (AMD EPYC).", "r²SCAN single point, 2 runs (20 atoms, 18 k-points, spin-polarised): 2.5 to 2.6 min each on 4 vCPUs (Intel Xeon).", "r²SCAN single point, 19 runs: from 9 s (20 atoms, 60 k-points, light settings) to 71 s (20 atoms, 60 k-points, spin-polarised, light settings) on 16 vCPUs, summing to 9.2 min.", "r²SCAN relaxation, 2 runs (20 atoms): 17 s (32 k-points, 6 steps) and 39 s (72 k-points, 10 steps) on 16 vCPUs (AMD EPYC).", "r²SCAN single point with band energies (20 atoms, 84 k-points, bands at 141 k-points): 42 s on 16 vCPUs (AMD EPYC).", "Together these used 3.2 vCPU-hours."]}}